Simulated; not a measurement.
{"formula": "CaLaOsO6", "space_group": "P312", "property": "relaxed structure and formation energy", "method": {"name": "r²SCAN", "program": "dft", "known_error": "On oxides and halides in our tests, it missed measured formation enthalpies by 0.07 eV per atom and volumes by 1% on average. Its competing phases and elements may have used any of our builds. Put on one zero, their energies agreed within 0.13 meV per atom in nine of ten, but about one magnetic run in fifty ended in another state."}, "notes": ["A learned potential took the relaxation's first steps, and DFT finished it. No distortion of lower symmetry was looked for, except any that an order of spins or orbitals brings, so the crystal may be unstable against one.", "The values with spin–orbit coupling rest on a further run, with no atom moved and the spins started along c. All the others leave it out.", "The hull is built from a list of measured and predicted phases of these elements, in the same method. Most of those were relaxed by a learned potential and then loosely by DFT, which in a few left the potential's cell as it was.", "In our tests the cohesive energies of 22 transition metals missed by 0.4 eV per atom on average, and a compound carries its elements' errors in proportion.", "The states at the Fermi level are averaged over about 0.1 eV.", "Our list of phases has no other structure of this formula, so none was compared.", "Without a U, r²SCAN can turn an insulating oxide or halide with moments into a metal.", "The magnetic orders were compared without spin–orbit coupling, which is strong on Os, and can change which is lowest.", "r²SCAN can give a metal moments that are too large, or that the real one lacks, and can choose the wrong order."], "caution": "Some of these results are doubtful; see the notes after them.", "structure": {"cell": {"a": 5.517, "c": 4.98}, "sites": [["Ca", "1a", 0, 0, 0], ["La", "1d", "1/3", "2/3", 0.5], ["Os", "1e", "2/3", "1/3", 0], ["O", "6l", 0.3889, 0.0513, 0.7836]], "relaxed_in": "r²SCAN", "before_relaxation": {"source": "a calculated one from the Alexandria database", "space_group": "P312", "cell": {"a": 5.561, "c": 5.017}, "sites": [["Ca", "1a", 0, 0, 0], ["La", "1d", "1/3", "2/3", 0.5], ["Os", "1e", "2/3", "1/3", 0], ["O", "6l", 0.3879, 0.0488, 0.7822]]}}, "values": {"formation_energy_eV_per_atom": -2.309, "energy_above_hull_meV_per_atom": 62, "cohesive_energy_eV_per_atom": 5.77, "band_gap_eV": 0.0, "states_at_fermi_level_per_eV_per_atom": 0.43, "unenhanced_sommerfeld_coefficient_mJ_per_K2_per_mol_of_atoms": 1.01, "density_g_per_cm3": 5.88, "volume_Å3_per_atom": 14.59, "magnetic_order": "ferromagnetic", "kind_of_order_is_decided_in_this_method": true, "net_moment_μB_per_formula_unit": 1.0, "formation_energy_with_spin_orbit_eV_per_atom": -2.314, "band_gap_with_spin_orbit_eV": 0.0, "states_at_fermi_level_with_spin_orbit_per_eV_per_atom": 0.41, "dimensions_of_bonding": 3, "is_polar": false, "nearest_neighbours_Å": {"Os–O": 1.88, "Ca–O": 2.29, "La–O": 2.44}, "neighbours": {"Ca": "6 O at 2.29 Å [CaO₆ octahedron, angles 71 to 100°]", "La": "6 O at 2.44 Å [LaO₆ octahedron, angles 82 to 100°]", "Os": "6 O at 1.88 Å [OsO₆ octahedron]", "O": "1 Os at 1.88 Å, 1 Ca at 2.29 Å and 1 La at 2.44 Å"}, "shortest_distances_of_other_pairs_Å": {"Ca–Os": 3.19}, "lowest_mixture_of_other_formulas": [{"formula": "La3OsO8", "space_group": "P-1", "share_of_atoms": 0.444, "formation_energy_eV_per_atom": -2.82, "structure_is_by_analogy": true}, {"formula": "Ca3OsO6", "space_group": "P2_1/c", "share_of_atoms": 0.37, "formation_energy_eV_per_atom": -2.506, "structure_is_by_analogy": true}, {"formula": "OsO4", "space_group": "C2/c", "share_of_atoms": 0.185, "formation_energy_eV_per_atom": -1.023, "structure_is_from": "the Materials Project"}], "energy_above_that_mixture_meV_per_atom": 62}, "notes_on_the_results": {"notes": ["Through its 6 O, Ca shares edges with 3 Os, and corners with 6 La. Through its 6 O, La shares corners with 6 Ca and 6 Os. Through its 6 O, Os shares edges with 3 Ca, and corners with 6 La.", "The formation energy is relative to fcc Ca, double hcp La, hcp Os and O₂ molecules.", "The Os ions lie on a symmetry axis and, by a rough count from the net moment, may have their d level partly filled. Uniform strains that split it led to no clearly lower state, but no run started from a Jahn–Teller distortion that alternates from ion to ion. So r²SCAN could have missed a gap that needs such a distortion, or an order of the orbitals or charges."]}, "run_times": {"relaxation_and_ground_state": ["The learned potential PET-MAD, first guess at the structure, which DFT may not use (9 atoms): 13 s on 4 vCPUs (Intel Xeon).", "r²SCAN single point, 9 runs (9 atoms): from 14 s (80 k-points, spin-polarised) to 45 s (384 k-points, spin-polarised, light settings) on 4 vCPUs (Intel Xeon), summing to 4.2 min.", "r²SCAN single point, 10 runs (spin-polarised): from 10 s (18 atoms, 144 k-points, light settings) to 2.8 min (36 atoms, 192 k-points) on 16 vCPUs (Intel Xeon), summing to 8.7 min.", "r²SCAN relaxation, 4 runs (spin-polarised): from 15 s (9 atoms, 324 k-points, 6 steps) to 6.8 min (36 atoms, 100 k-points, 13 steps) on 16 vCPUs (Intel Xeon), summing to 9.7 min.", "r²SCAN single point with band energies, 2 runs (9 atoms, 768 k-points, spin-polarised): 17 s (bands at 3 k-points) and 23 s (bands at 216 k-points) on 16 vCPUs (Intel Xeon).", "r²SCAN single point with density of states (9 atoms, 150 k-points, 1,200-point k-mesh for the density of states, spin-polarised): 20 s on 16 vCPUs (Intel Xeon).", "r²SCAN+SOC single point with density of states (9 atoms, 150 k-points, 1,200-point k-mesh for the density of states): 40 s on 16 vCPUs (Intel Xeon).", "Together these used 5.6 vCPU-hours."]}}